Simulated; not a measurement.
{"formula": "RbBaPaS4", "space_group": "I4mm", "property": "spin–orbit splittings at the band edges", "method": {"name": "r²SCAN with spin–orbit coupling", "program": "dft", "known_error": "In our tests on 11 semiconductors with no atom heavier than tellurium, r²SCAN's split-off energies were typically 5% under the measured ones (in Carrier and Wei, arXiv:cond-mat/0403409), while its gaps are usually too narrow, and its spin splittings have had only one test against measurement (Sakano et al., arXiv:1205.3005)."}, "notes": ["The bands, and so the gap, were made self-consistent with spin–orbit coupling, with no atom moved.", "Coordinates of k are in the reciprocal axes of the conventional cell.", "The remaining notes are on the crystal's structure and ground state.", "Few compounds of Pa have been made, so a missing competing phase is likelier than usual.", "The gap in r²SCAN+rVV10 is typically 20 to 30% too narrow, by our tests.", "With spin–orbit coupling a gap in r²SCAN+rVV10 is usually too narrow, so it needn't be nearer the real one than the gap without."], "values": {"r²SCAN_gap_without_the_coupling_eV": 1.74, "r²SCAN_gap_with_the_coupling_eV": 1.5, "valence_top_at": "zone-boundary point k = (0.5, 0.5, 0)", "conduction_bottom_at": "zone-boundary point k = (0.5, 0.5, 0)", "valence_spin_splitting_meV": 0, "valence_spin_splitting_coefficient_α_eV_Å": 0.05, "conduction_spin_splitting_meV": 0, "conduction_spin_splitting_coefficient_α_eV_Å": "under 0.05"}, "structure": {"cell": {"a": 5.232, "c": 15.962}, "sites": [["Rb", "2a", 0, 0, 0], ["Ba", "2a", 0, 0, 0.2844], ["Pa", "2a", 0, 0, 0.6394], ["S", "2a", 0, 0, 0.4795], ["S", "2a", 0, 0, 0.8015], ["S", "4b", 0, 0.5, 0.1496]], "relaxed_in": "r²SCAN+rVV10", "starting_structure": "a calculated one from the Alexandria database"}, "ground_state": {"method": "r²SCAN+rVV10", "program": "dft", "energy_above_hull_meV_per_atom": 22, "magnetic_order": "none"}, "notes_on_the_results": {"notes": ["Without the coupling, neither edge is a threefold level that lies clear of the other bands, so no split-off energy is given.", "Spins at the valence edge: the band's two branches lie within 1 meV of each other. Near the zone-boundary point k = (0.5, 0.5, 0) they part by 2αk, with a linear coefficient α of 0.05 eV Å along [1 1 0], under 0.05 along [1 −1 0], and next to nothing at right angles to both. The spins mix Rashba's pattern with Dresselhaus's. Their component along any one axis makes up at most 86% of their squared length, with each direction of k weighted by its splitting squared. The points that are equivalent to it, or nearly, have other axes, and over them all the share is 50%. Rashba's pattern makes up 84% of the spins' squared length, with the same weights.", "Spins at the conduction edge: the band's two branches lie within 1 meV of each other. Near the zone-boundary point k = (0.5, 0.5, 0) they have no splitting that is linear in k, or one with a coefficient under 0.05 eV Å. The fit gives about 0.035, which is too small to be resolved here."]}, "run_times": {"this_property": ["r²SCAN single point, 2 runs (7 atoms): 12 s (200 k-points) and 15 s (36 k-points) on 4 vCPUs (Intel Xeon).", "r²SCAN single point with band energies, 2 runs (7 atoms, 36 k-points): 12 s (bands at 50 k-points) and 12 s (bands at 16 k-points) on 4 vCPUs (Intel Xeon).", "r²SCAN+SOC single point with band energies (7 atoms, 36 k-points, with a search for the band edges over many further k-points): 43 s on 16 vCPUs (Intel Xeon).", "Together these used 15 vCPU-minutes."]}}